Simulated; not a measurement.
{"formula": "LaGa2Al4", "space_group": "Cmmm", "property": "optical response and colour of a metal", "method": {"name": "r²SCAN", "program": "dft", "known_error": "In our tests on 21 metals, its reflectance near 633 nm missed the measured one by 4 percentage points in the median, but by 19 to 28 in copper, TiN and AuAl₂, and in an earlier test by 38 in VN."}, "notes": ["The spectrum is that of independent particles, without local fields or spin–orbit coupling. The free electrons' damping isn't calculated, but taken as 0.1 eV. The transitions between bands are smeared by 0.1 eV, and their lifetimes, which would smooth peaks and dips, are left out.", "A reflectance is a flat surface's at normal incidence, and the colour is that of its mirror reflection in daylight. They and ε are means over polarisations. The film is free-standing and has that mean ε, and the sunlight is AM1.5G. The sphere is far smaller than the wavelength, and a value for a range is a mean over photon energy. The dip is the lowest clear local minimum from 390 to 750 nm, and its place is only rough.", "r²SCAN misplaces the f levels of La, so the transitions from or to them are unreliable.", "The lowest plasmon is taken as the first energy at which ε₁ rises through zero with an ε₂ under 2, or under 5 if that zero is sharp. The strongest peak of energy loss can lie far higher. Over 8 eV ε₁ often grazes zero, so the plasmon can be many eV wide, and another zero could have counted. Its energy hasn't been tested against measurement."], "structure": {"cell": {"a": 4.235, "b": 15.039, "c": 4.217}, "sites": [["La", "2a", 0, 0, 0], ["Ga", "4j", 0, 0.4161, 0.5], ["Al", "4i", 0, 0.3098, 0], ["Al", "4j", 0, 0.1862, 0.5]], "relaxed_in": "r²SCAN", "starting_structure": "a calculated one from the Alexandria database"}, "values": {"unscreened_plasma_energy_of_free_electrons_eV": 5.54, "least_unscreened_plasma_energy_over_polarisations_eV": 4.95, "polarisation_of_plasmon_and_onset": "along a", "lowest_plasmon_eV": 14.12, "interband_onset_eV": null, "reflectance_percent": {"450 nm": 68, "550 nm": 73, "633 nm": 71, "650 nm": 70}, "permittivity_at_633_nm": {"ε1": -16, "ε2": 38}, "dip_in_reflectance": {"wavelength_nm": 410, "reflectance_percent": 65}, "interband_ε2": {"0.5 eV": 97, "0.75 eV": 78, "1 eV": 63, "1.25 eV": 51, "1.5 eV": 40, "2 eV": 37, "3 eV": 18, "5 eV": 4.8}, "plasmonic_quality_−ε1/ε2_at_633_nm": 0.41, "colour_CIELAB": {"L*": 88, "a*": -2, "b*": 3, "C*": 4}, "sunlight_absorbed_by_an_opaque_piece_percent": 28, "daylight_through_a_10_nm_film_percent": 12, "width_of_hyperbolic_range_eV": 0.0, "absorption_of_a_small_sphere_in_water_um2_per_um3": {"400 to 700 nm": 9.5, "700 to 1350 nm": 2.9}, "mean_interband_ε2_from_800_to_2500_nm": 64}, "ground_state": {"method": "r²SCAN", "program": "dft", "energy_above_hull_meV_per_atom": 75, "magnetic_order": "none"}, "notes_on_the_results": {"notes": ["The free electrons' plasma energy is 5.54 eV (5.9 along a, 4.9 along b and 5.7 along c). The plasmon is given for light polarised along a, where the crystal conducts best. With the transitions between bands, the lowest plasmon lies at 14.12 eV, where that polarisation's ε₁ rises through zero and ε₂, with the free electrons' part, is 0.12.", "For light polarised along a, the ε₂ of the transitions between bands is already over 1 at 0.3 eV, the lowest energy that is looked at, so no onset is given. A clear window, in which it stays under 1 just above the plasmon, is looked for only where the plasmon lies under 5 eV.", "At 633 nm, depending on the polarisation, it reflects 68% along a, 72% along b and 73% along c, a contrast of 5 points.", "The absorption of a small sphere of it in water has no strong, clear peak between 0.5 and 5 eV, but rises to 52 μm² per μm³ by 5 eV. The sphere's plasmon needs ε₁ near −3.5 and a small ε₂."]}, "run_times": {"this_property": ["r²SCAN single point with independent-particle optics (7 atoms, 400 k-points, 100-point k-mesh for the optics, 78 bands, k·p interpolation between the k-points): 89 s on 4 vCPUs (AMD EPYC)."]}}